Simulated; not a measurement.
{"formula": "YRh4ZnAl2", "space_group": "P4/mmm", "property": "relaxed structure and formation energy", "method": {"name": "r²SCAN", "program": "dft", "known_error": "On alloys and other crystals with few anions or none in our tests, it missed measured formation enthalpies by 0.05 eV per atom and volumes by 1.5% on average. Its competing phases and elements may have used any of our builds. Put on one zero, their energies agreed within 0.13 meV per atom in nine of ten, but about one magnetic run in fifty ended in another state."}, "notes": ["A learned potential took the relaxation's first steps, and DFT finished it. No distortion of lower symmetry was looked for, except any that an order of spins or orbitals brings, so the crystal may be unstable against one.", "The hull is built from a list of measured and predicted phases of these elements, in the same method. Most of those were relaxed by a learned potential and then loosely by DFT, which in a few left the potential's cell as it was.", "In our tests the cohesive energies of 22 transition metals missed by 0.4 eV per atom on average, and a compound carries its elements' errors in proportion.", "The states at the Fermi level are averaged over about 0.1 eV.", "A label such as Al1 counts that element's sites, in the structure's order.", "The formation energy is relative to hcp Y (ferromagnetic in r²SCAN, unlike the real metal; the moments lower that metal by about 40 meV per Y atom), fcc Rh, hcp Zn and fcc Al.", "Our list of phases has no other structure of this formula, so none was compared."], "values": {"formation_energy_eV_per_atom": -0.88, "energy_above_hull_meV_per_atom": 78, "cohesive_energy_eV_per_atom": 5.2, "band_gap_eV": 0.0, "states_at_fermi_level_per_eV_per_atom": 0.19, "unenhanced_sommerfeld_coefficient_mJ_per_K2_per_mol_of_atoms": 0.44, "density_g_per_cm3": 8.68, "volume_Å3_per_atom": 14.82, "magnetic_order": "none", "dimensions_of_bonding": 3, "is_polar": false, "nearest_neighbours_Å": {"Rh–Al": 2.61, "Rh–Zn": 2.61, "Y–Rh": 2.75}, "neighbours": {"Y": "8 Rh at 2.75 Å and 6 Al (4 at 3.08 and 2 at 3.13 Å)", "Rh": "2 Zn at 2.61 Å, 4 Al (2 at 2.61 and 2 at 2.75 Å), 2 Y at 2.75 Å and 5 Rh (1 at 2.89 and 4 at 3.08 Å)", "Zn": "8 Rh at 2.61 Å and 6 Al (4 at 3.08 and 2 at 3.13 Å)", "Al1": "8 Rh at 2.61 Å, 4 Zn at 3.08 Å and 2 Y at 3.13 Å", "Al2": "8 Rh at 2.75 Å, 4 Y at 3.08 Å and 2 Zn at 3.13 Å"}, "lowest_mixture_of_other_formulas": [{"formula": "Rh4ZnAl3", "space_group": "I4/mmm", "share_of_atoms": 0.667, "formation_energy_eV_per_atom": -1.037, "structure_is_by_analogy": true}, {"formula": "Y2Rh2Zn", "space_group": "Immm", "share_of_atoms": 0.208, "formation_energy_eV_per_atom": -0.816, "structure_is_from": "OQMD"}, {"formula": "YRh2", "space_group": "Fd-3m", "share_of_atoms": 0.125, "formation_energy_eV_per_atom": -0.774, "structure_is_from": "the Materials Project"}], "energy_above_that_mixture_meV_per_atom": 78}, "structure": {"cell": {"a": 4.351, "c": 6.26}, "sites": [["Y", "1a", 0, 0, 0], ["Rh", "4i", 0, 0.5, 0.2692], ["Zn", "1d", 0.5, 0.5, 0.5], ["Al", "1b", 0, 0, 0.5], ["Al", "1c", 0.5, 0.5, 0]], "relaxed_in": "r²SCAN", "before_relaxation": {"source": "a calculated one from the Open Quantum Materials Database", "space_group": "P4/mmm", "cell": {"a": 4.393, "c": 6.307}, "sites": [["Y", "1a", 0, 0, 0], ["Rh", "4i", 0, 0.5, 0.2698], ["Zn", "1d", 0.5, 0.5, 0.5], ["Al", "1b", 0, 0, 0.5], ["Al", "1c", 0.5, 0.5, 0]]}}, "notes_on_the_results": {"notes": ["No lower state came from starting with parallel spins."]}, "run_times": {"relaxation_and_ground_state": ["The learned potential PET-MAD, first guess at the structure, which DFT may not use (8 atoms): 14 s on 4 vCPUs (AMD EPYC).", "r²SCAN single point, 5 runs (8 atoms): from 7 s (256 k-points, light settings) to 15 s (720 k-points) on 4 vCPUs (AMD EPYC), summing to 52 s.", "r²SCAN relaxation (8 atoms, 288 k-points, 4 steps): 14 s on 4 vCPUs (AMD EPYC).", "r²SCAN single point with band energies (8 atoms, 392 k-points, bands at 186 k-points): 17 s on 4 vCPUs (AMD EPYC).", "Together these used 6.5 vCPU-minutes."]}}